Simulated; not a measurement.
{"formula": "Sr2ScF7", "space_group": "P2_1/c", "property": "electronic permittivity and Born charges", "method": {"name": "HSE06 perturbation theory, with the ions held, on the structure from r²SCAN", "program": "dft", "known_error": "In our tests of HSE06 on 19 crystals without moments, the electronic permittivity was typically 2% from the measured one, and at worst 35% too low."}, "notes": ["The indices and the reflectance, at normal incidence, hold well below the gap and above the vibrations, and the polarisability is by Clausius and Mossotti's relation. A single permittivity is a mean over directions, and the single index and the reflectance follow from the mean electronic permittivity. The principal indices are listed lowest first, and the birefringence is their spread.", "Tensors have x along a and y in the plane of a and b, and a Born tensor is that of the atom at its site's listed position, with a row for each direction of the field. An element's sites are numbered in the structure's order.", "The structure's stability wasn't tested in HSE06.", "The remaining notes are on the crystal's structure and ground state.", "The gap of a halide in r²SCAN is typically 25 to 35% too narrow, by our tests."], "values": {"electronic_permittivity": 2.27, "refractive_index": 1.51, "principal_refractive_indices": [1.503, 1.508, 1.51], "birefringence": 0.007, "reflectance_below_the_gap": 0.041, "electronic_polarisability_Å3_per_formula_unit": 9.67, "electronic_permittivity_tensor": [[2.26, 0, 0.01], [0, 2.27, 0], [0.01, 0, 2.28]], "born_charges_e": [{"site": "Sr1", "mean": 2.49, "tensor": [[2.34, -0.03, -0.02], [0.02, 2.64, 0.08], [0.02, 0.02, 2.5]]}, {"site": "Sr2", "mean": 2.49, "tensor": [[2.51, -0.06, 0.05], [-0.01, 2.39, -0.11], [0.01, -0.17, 2.56]]}, {"site": "Sc", "mean": 3.45, "tensor": [[3.43, -0.04, 0.04], [-0.05, 3.47, 0.14], [0.03, 0.08, 3.45]]}, {"site": "F1", "mean": -1.22, "tensor": [[-1.25, -0.2, 0.02], [-0.2, -1.27, -0.02], [0.02, -0.04, -1.13]]}, {"site": "F2", "mean": -1.2, "tensor": [[-1.22, -0.04, -0.18], [-0.02, -1.1, -0.01], [-0.17, -0.01, -1.28]]}, {"site": "F3", "mean": -1.21, "tensor": [[-1.08, 0.21, -0.08], [0.18, -1.71, -0.11], [-0.08, -0.13, -0.84]]}, {"site": "F4", "mean": -1.2, "tensor": [[-1.05, 0.08, 0.19], [0.08, -0.84, -0.01], [0.17, 0, -1.73]]}, {"site": "F5", "mean": -1.19, "tensor": [[-1.38, -0.16, -0.19], [-0.18, -1.11, 0.2], [-0.2, 0.19, -1.07]]}, {"site": "F6", "mean": -1.21, "tensor": [[-1.17, 0.12, 0.05], [0.16, -1.42, -0.01], [0.04, 0, -1.06]]}, {"site": "F7", "mean": -1.2, "tensor": [[-1.14, 0, 0.13], [0, -1.05, -0.05], [0.16, -0.05, -1.41]]}]}, "structure": {"cell": {"a": 5.426, "b": 12.186, "c": 8.233, "beta": 90.52}, "sites": [["Sr", "4e", 0.2369, 0.0618, 0.3238], ["Sr", "4e", 0.2366, 0.7204, 0.4469], ["Sc", "4e", 0.2791, 0.1257, 0.7854], ["F", "4e", 0.0156, 0.2457, 0.3048], ["F", "4e", 0.0166, 0.1048, 0.5918], ["F", "4e", 0.2029, 0.5381, 0.2893], ["F", "4e", 0.2067, 0.138, 0.0275], ["F", "4e", 0.3808, 0.574, 0.6279], ["F", "4e", 0.4905, 0.2309, 0.2963], ["F", "4e", 0.4908, 0.1051, 0.5762]], "relaxed_in": "r²SCAN", "starting_structure": "a calculated one from the Materials Project"}, "ground_state": {"method": "r²SCAN", "program": "dft", "energy_above_hull_meV_per_atom": 0, "magnetic_order": "none"}, "run_times": {"this_property": ["HSE06 single point (40 atoms, 6 k-points): 27 s on 16 vCPUs (AMD EPYC).", "HSE06 DFPT permittivity and Born charges with their ground state (40 atoms, 6 k-points): 12 min on 16 vCPUs (AMD EPYC).", "Together these used 3.4 vCPU-hours."]}}